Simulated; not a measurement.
{"formula": "AuSb2As", "space_group": "Pmm2", "property": "plasma frequency and Fermi velocity", "method": {"name": "r²SCAN", "program": "The DFT code and BoltzTraP2 26.3.1", "known_error": "In our tests on 28 metals, its plasma frequencies missed the measured ones by 13% in the median and were mostly too high, most of all in the magnets Fe and FeSn, at 1.7 and 2.6 times the measured."}, "notes": ["BoltzTraP2 interpolated the bands from 888 irreducible k-points. The sums over the Fermi surface are at 300 K, without spin–orbit coupling. The plasma frequency is Drude's, unscreened. All electrons are taken to have one mean free path λ, which isn't calculated. Correlations that make electrons heavier are left out."], "values": {"plasma_frequency_eV": 6.97, "rms_fermi_velocity_1e5_m_per_s": 12.0, "resistivity_times_mean_free_path_1e-16_ohm_m2": 12.6, "lowest_plasma_frequency_eV": 6.27, "highest_plasma_frequency_eV": 7.63, "resistivity_times_mean_free_path_along_best_axis_1e-16_ohm_m2": 11.1, "resistivity_times_mean_free_path_along_worst_axis_1e-16_ohm_m2": 15.2}, "structure": {"cell": {"a": 3.942, "b": 5.712, "c": 4.262}, "sites": [["Au", "1a", 0, 0, 0], ["Sb", "1b", 0, 0.5, 0.032], ["Sb", "1c", 0.5, 0, 0.5026], ["As", "1d", 0.5, 0.5, 0.4561]], "relaxed_in": "r²SCAN", "starting_structure": "a calculated one from the Alexandria database"}, "ground_state": {"method": "r²SCAN", "program": "dft", "energy_above_hull_meV_per_atom": 40, "magnetic_order": "none"}, "notes_on_the_results": {"notes": ["The plasma frequency is 7.63 eV along b, 6.94 along a and 6.27 along c, with a root mean square of 6.97. On their own k-mesh, these sums have 0.31 states per eV and atom at the Fermi level.", "The resistivity times λ is 11.1 × 10⁻¹⁶ Ω m² along b, 12.2 along a and 15.2 along c, with a harmonic mean of 12.6."]}, "run_times": {"this_property": ["r²SCAN single point with band energies, 4 runs (4 atoms, 480 k-points): from 15 s (bands at 140 k-points) to 24 s (bands at 320 k-points) on 4 vCPUs (AMD EPYC), summing to 80 s.", "r²SCAN single point with band energies (4 atoms, 480 k-points, bands at 888 k-points): 13 s on 16 vCPUs (AMD EPYC).", "BoltzTraP2, band interpolation and Boltzmann transport, 3 runs (4 atoms, 5 bands): from 8 s (350 irreducible k-points) to 10 s (888 irreducible k-points) on 4 vCPUs, summing to 28 s.", "Together these used 11 vCPU-minutes."]}}